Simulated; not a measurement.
{"fragment": "NH2", "formula": "H2N", "covered_by": "PF3*, 4 in the cell, or 3.6 a nm²", "face": "Mo(110)", "about": "Part of a network of reactions for the thermal atomic layer deposition of Mo on itself. The slab was cut from the crystal at rev-vdW-DF2's lattice (a = 3.149 Å), and is 6.7 Å thick, with its lowest 50% of atoms held. In rev-vdW-DF2's tests of this slab with Cl, CO and an adatom, a finer k-mesh than the energies' moved an energy of adsorption by up to 0.03 eV (1.5%), a wider cell (where the site was the same) by 0.02 eV (0.8%), and more held layers by 0.02 eV (0.9%), where the percentages are of those energies' mean size. ", "method": "Plane-wave PAW DFT in our DFT code. rev-vdW-DF2 made the structures and vibrations, from starts that learned potentials proposed, and r²SCAN+rVV10, optB88-vdW and RPBE are single points on those structures. optB88-vdW is close kin to rev-vdW-DF2, so their agreement shows little. RPBE has no dispersion, so it binds large fragments too weakly, to the slab and to each other. A star marks what is adsorbed. Energies are electronic, with no zero-point energy unless they say so. PET-MAD ran with D3 dispersion. The slab is Mo64, with its lowest 32 atoms held, in a cell of 1.12 nm² by 22.5 Å, with a dipole correction. Its k-mesh is 2×2 shifted for structures and 3×3 for energies, which are extrapolated from a Gaussian smearing of 0.2 eV. Each energy had a search for lower electronic states. rev-vdW-DF2's also tested for a magnet, and the other methods have spin only where it found one. In a bond or a structure the slab's atoms are marked (s) and the layer's (l), and z is from the slab's highest atom under the layer alone. Atoms count as bonded within 1.22 times the sum of their covalent radii plus 0.1 Å, and hollows of different stacking aren't told apart. Wavenumbers are with the slab held still, so by the reduced mass the stretch of a bond to one of its atoms is too low, by up to about half where that atom is much the lighter. The layer is held still too, so the stretch of a heavy atom's bond to one of its light atoms can be several times too low. The layer's copies are spectators, and whatever the equation names is added to them. Every structure has that same count, which stay whole on the slab but are arranged anew, and its energy is taken against the layer alone, as its own search arranged it, which needn't be the lowest way. What is added can squeeze the spectators into the rest of a small cell, which can cost more than on a wide face at this coverage. Only a metal atom that is added, bare or in a complex, may bond to spectators, and not if one of its ligands is their like. Any other bond to one counts as another species, and so as another step. Whether such a layer would form, or last at a process's temperature, isn't tested here.", "the_layer_alone_in_rev-vdW-DF2": {"copies_by_their_bonds": {"P to 2 Mo": 4}}, "known_errors": ["Against 9 binding energies of H, O and small molecules on Ru, Rh and Ir, derived from measurements, the mean absolute error was 0.33 eV (29% of the mean size) in rev-vdW-DF2, 0.49 (43%) in r²SCAN+rVV10, 0.33 (29%) in optB88-vdW and 0.29 (25%) in RPBE. In rev-vdW-DF2, all of them were too strong. RPBE's error is mostly that of NH₃ and two alkanes, which it binds too weakly or not at all. In rev-vdW-DF2, 7 differences between them of over 0.2 eV (0.61 on average) were 25% off, and 100% had the right sign. So rev-vdW-DF2 missed our pass mark (0.2 eV and 25%, with differences under 50% off and 85% right in sign). Trends between faces are barely tested. No measured case had a halogen, a precursor or a large ligand, or was on Mo or a compound.", "That check is of clean faces. Among spectators only two values were checked, water's binding among O on Ru and CO's barrier to burning among O on Rh (with 0.44 of a layer, against the measured 0.5), and the mean absolute error was 0.18 eV (20% of the mean size) in rev-vdW-DF2, 0.33 (37%) in r²SCAN+rVV10, 0.18 (21%) in optB88-vdW and 0.27 (30%) in RPBE. These are too few for a pass.", "A lower arrangement may exist. A fragment that is no step's reactant has seldom had such a start.", "Of 161 random states and tops on covered faces, a search twice as long from another seed found one lower by over 0.1 eV for 29 (18%), by 1.12 eV at most, and only a higher one for 25. It found one for 1 of the 2 that had none.", "In 14 random cases with no spin in the narrower cells, VASP's r²SCAN+rVV10 gave the saddles' heights over their two ends within 0.008 eV of this program's on average (1.0% of their mean size), and 0.04 eV at worst."], "search": "The learned potential PET-MAD relaxed 72 starts, and then 32 changes to the lowest. Another learned potential relaxed the lowest again. DFT relaxed 5 of the proposed structures.", "reaction": "NH3(g) → NH2* + 0.5 H2(g)", "its_energy_eV": {"covered": {"rev-vdW-DF2": -1.39, "r²SCAN+rVV10": -1.37, "optB88-vdW": -1.43, "RPBE": -0.96, "range": "0.47 eV, 37% of their mean size (0.06 eV without RPBE)", "signs": "agree"}, "clean": {"rev-vdW-DF2": -1.24, "r²SCAN+rVV10": -1.3, "optB88-vdW": -1.27, "RPBE": -0.73}}, "rise_from_the_clean_face_eV": {"rev-vdW-DF2": -0.15, "r²SCAN+rVV10": -0.07, "optB88-vdW": -0.17, "RPBE": -0.23, "range": "0.16 eV, 103% of their mean size (0.10 eV without RPBE)", "signs": "agree"}, "in_rev-vdW-DF2": {"bonded": "N to 2 Mo", "bonded_on_the_clean_face": "N to 2 Mo", "bonds_to_the_slab_Å": {"N1–Mo(s)": [2.16, 2.18]}, "own_bonds_Å": {"N1–H2": 1.03, "N1–H3": 1.03}, "bader_charge_e": -0.45, "bader_charges_e": {"N1": -1.21, "H2": 0.38, "H3": 0.38}, "work_function_eV": {"the_layer_alone": 5.43, "with_it": 5.41}, "wavenumbers_cm-1": "203 298 482 648 660 742 1520 3337 3406", "to_the_nearest_spectators_Å": ["H2–F(l) 2.17", "H3–F(l) 2.27", "H3–F(l) 3.44"], "structure_Å": "N1 0.00 0.00 1.72; H2 0.03 -0.81 2.35; H3 -0.03 0.84 2.31; Mo(s) -1.36 -0.02 0.02; Mo(s) 1.36 -0.12 0.05; F(l) -0.87 -2.77 2.49; F(l) 0.36 3.05 2.63; F(l) -3.01 2.45 2.89"}, "run_times": ["a search for a fragment's layers with the learned potential PET-MAD (100 atoms): 1,724 s on 16 vCPUs (AMD EPYC).", "anneals by molecular dynamics, and relaxations with a learned potential, and not DFT (80 atoms): 136 s on one shared H100.", "relaxations with a learned potential, and not DFT, 2 runs (80 to 83 atoms): 2 s each on one shared H100.", "rev-vdW-DF2 relaxation of a slab in our DFT code, 9 runs (80 to 83 atoms): 126 to 790 s each on 16 vCPUs (AMD EPYC, Intel Xeon).", "rev-vdW-DF2 single point on a slab in our DFT code, with a search for lower electronic states, 3 runs (80 to 83 atoms): 33 to 985 s each on 16 vCPUs (AMD EPYC, Intel Xeon).", "a search for a fragment's poses with the learned potential PET-MAD (67 atoms): 61 s on 16 vCPUs (AMD EPYC).", "a search for a fragment's poses among spectators with the learned potential PET-MAD (83 atoms): 310 s on 16 vCPUs (AMD EPYC).", "r²SCAN+rVV10 single point on a slab in our DFT code, with a search for lower electronic states, 2 runs (80 to 83 atoms): 118 to 199 s each on 16 vCPUs (AMD EPYC).", "optB88-vdW single point on a slab in our DFT code, with a search for lower electronic states, 2 runs (80 to 83 atoms): 39 to 66 s each on 16 vCPUs (AMD EPYC).", "RPBE single point on a slab in our DFT code, with a search for lower electronic states, 2 runs (80 to 83 atoms): 34 to 81 s each on 16 vCPUs (AMD EPYC, Intel Xeon).", "rev-vdW-DF2 force constants of an adsorbate by finite differences in our DFT code (83 atoms): 330 s on 16 vCPUs (AMD EPYC)."]}